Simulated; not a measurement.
{"formula": "Ti3C2", "space_group": "Fddd", "property": "orbital make-up of the electronic states", "method": {"name": "r²SCAN, with Löwdin's projections of the states", "program": "our DFT code", "known_error": "In our tests on 61 crystals, our DFT code and VASP agreed within 0.05 eV on a centre and 1 point on a share nine times in ten, but another choice of orbitals often changes a share by 10 to 60% of itself, and typically moves a centre by 0.1 eV, or by 0.3 for an early metal's d and 0.7 for a metal's p."}, "notes": ["Our DFT code projects the states on free atoms' orbitals, made orthogonal by Löwdin's method, and our own script averages over energy, so counts and shares are approximate.", "A shell's centre is the mean energy of the middle 80% of its filled states, over all its element's atoms, and its marks are the means around their 10% and 90% points. Its count includes its share of the bonds, so a formally empty shell has one too.", "Energies are from the Fermi level, and states are counted down to −17 eV. A shell may have gaps between its marks, so its centre is a mean and needn't be a level. Weight in a distant band can pull a mark far out, and the centre too.", "Densities of states are of both spins, and are converged to about 5%, except beside narrow peaks and in dips. Those at the Fermi level are averaged over about 0.1 eV, so beside a steep edge they take in its tail.", "The rest of the states lies in shells that aren't named, such as most elements' outer s, or in no orbital, as between the atoms. Most metals' empty p shells aren't projected on, so their neighbours' counts and shares take in part of that weight."], "structure": {"origin_choice": 2, "cell": {"a": 6.094, "b": 8.679, "c": 18.344}, "sites": [["Ti", "16e", 0.3635, 0.125, 0.125], ["Ti", "32h", 0.1172, 0.3651, 0.2049], ["C", "16g", 0.125, 0.125, 0.0415], ["C", "16g", 0.125, 0.125, 0.376]], "relaxed_in": "r²SCAN", "starting_structure": "a calculated one from the Alexandria database"}, "values": {"filled_shells": {"Ti 3d": {"electrons_per_atom": 2.8, "centre_eV": -2.42, "lower_mark_eV": null, "upper_mark_eV": -0.5}, "C 2p": {"electrons_per_atom": 3.4, "centre_eV": -3.35, "lower_mark_eV": -4.9, "upper_mark_eV": -2.1}}, "states_at_the_fermi_level_per_eV_per_atom": 0.33, "mean_states_per_eV_per_atom_in_ranges_from_the_fermi_level": {"−1.5 to 0 eV": 0.53, "−0.3 to 0 eV": 0.34, "0 to 0.3 eV": 0.42, "0 to 1.5 eV": 0.54}, "shares_at_the_fermi_level_percent": {"Ti 3d": 89, "C 2p": 6, "the rest": 5}, "states_at_the_fermi_level_per_eV_per_atom_of_its_element": {"Ti 3d": 0.49, "C 2p": 0.047}}, "ground_state": {"method": "r²SCAN", "program": "our DFT code", "energy_above_hull_meV_per_atom": 0, "magnetic_order": "none"}, "notes_on_the_results": {"notes": ["Part of Ti 3d lies far down, among the s bands, which pull its lower mark down to −6.9 eV, so that isn't given as a value.", "Within 1.5 eV of the Fermi level the density of states, per eV and atom and averaged over about 0.1 eV, is highest (0.90) at −1.00 eV. It stays above half of that from −1.33 to −0.33 eV. Within 1.5 eV of the Fermi level it is lowest (0.10) at the lower end of that range."]}, "run_times": {"this_property": ["Our DFT code, r²SCAN single point with density of states (20 atoms, 8×8×8 k-mesh, 14×14×14 k-mesh for the density of states): 59 s on 16 vCPUs (AMD EPYC)."]}}